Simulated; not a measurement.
{"property": "hyperfine couplings of a paramagnetic defect, as ESR and ENDOR would see them", "host": "hexagonal La₂O₃", "formula": "La2O3", "defect": "an interstitial O", "symbol": "O_i", "charge": 1, "spin_S": "1/2", "method": "Every coupling is calculated by DFT, and not measured, in the plane-wave PAW program VASP 6.6.1 (a patched build), with the tensors as in Szász, Hornos, Marsman and Gali (Phys. Rev. B 88, 075202). Each is under its method's name: the screened hybrid HSE06; DD-PBE0, an unscreened hybrid with a share of 1/ε∞ = 0.225 of exact exchange (with ε∞ from r²SCAN in our DFT code); the meta-GGA r²SCAN; or the GGA PBEsol. With less exact exchange a trapped carrier tends to spread further. The cell has 120 sites, on r²SCAN's lattice from our DFT code, with the Γ point alone, a cutoff of 400 eV and the PAW files La_GW and O. The starting structure and the spin came from an earlier search over sites, shapes and spins, in r²SCAN and HSE06 in our DFT code. HSE06 relaxed it at that spin, aiming at forces under 0.05 eV/Å. Each method was then made self-consistent at that one structure and spin, from HSE06's orbitals. The contact term includes VASP's perturbative term for the core's polarisation at O, which VASP finds with a GGA's potential in every method. It leaves out the frozen core's polarisation at La. No quadrupole coupling is given for La, as the field gradient there depends too much on the PAW file or on spin–orbit coupling. The calculation is scalar-relativistic, with no spin–orbit coupling, and so has no g shift and no orbital term. It has no vibrations either. Nuclear spins, moments and abundances are from EasySpin's table, after Stone (IAEA INDC(NDS)-0658 and 0650).", "lab_check": "For nuclei other than transition-metal guests' own, the method passed its check against 73 measured couplings of 45 centres: HSE06's median error in a coupling's size was 7%, with 65 within 30%. DD-PBE0's was 7%, r²SCAN's 10% and PBEsol's 19%. HSE06's median error in 16 measured quadrupole couplings' sizes was 8%, and 58 of 71 centres had the point group of their source's model. Signs weren't checked, and many of the measured values were read from abstracts or from others' tables. Another 8 measured centres have no finished calculation.", "known_error": "In tests in HSE06 on a few centres, the largest coupling of the atom with the most spin changed by up to 7% in a cell twice as large (5 centres, in SiC, AlN, Si₃N₄ and HfO₂), by up to 3% with a higher cutoff and finer grids (9 centres), and by under 1% when relaxed further (10). In the first two of those tests, weaker couplings changed by up to 11% and 6%. All of those were at the Γ point. For five more centres in smaller cells of InGaZnO₄, In₂O₃ and ZnO, three of them at a mean-value point, the higher cutoff and finer grids changed none by over 4%. In narrower gaps the spin reaches further, and the errors are larger: for Se⁺ in Si, in PBEsol, 512 sites on a mesh changed the nearest Si's coupling by about 20%, and a weaker one by over a factor of two. Each PAW file was tested on a few small radicals or free ions, against all-electron X2C in PySCF in the same functional, with the coupling's operator by our own code. Each isotope below has VASP's error in a for the worst test with s-like spin, and for the worst with pure p or d spin, whose a comes from polarisation alone, where there was such a test. Those errors are percentages of the all-electron HSE06 value, and a positive one lies on the side away from zero. With p or d spin, much of r²SCAN's and PBEsol's difference from HSE06 in a is this error in the core's treatment, so b and the atoms' spins compare the functionals more fairly. The field gradients weren't tested in that way. Quadrupole couplings of B, Zn, Ga, Ge and In may be somewhat off. Searching 61 defects again, with three times the random moves, found a lower state at 7 of their 183 stable charges (4%).", "definitions": "Couplings are for H = S·A·I, with the state's whole spin S, and include the sign of the isotope's magnetic moment. The isotropic part a is the contact term. The axial part b is half of the dipolar principal value of largest size, so an axial tensor has a + 2b along its axis and a − b across it. At g = 2, 28.0 MHz splits a line by 1 mT. Vzz is the electric field gradient's principal value of largest size, and η is |Vxx − Vyy|/|Vzz|. In the methods other than HSE06, b and Vzz are from the principal values whose axes lie nearest to HSE06's. An atom's spin is the net spin, in electrons, of all the space that is nearer to it than to any other atom, so a vacancy's is shared among its neighbours. The parts by angular momentum are those within its PAW sphere, which misses much of a diffuse orbital and can take in some of a neighbour's. Places are in Å from the defect's middle. They and the axes are in the Cartesian frame of the primitive cell below. A small v is a vacancy.", "notes": ["In the search this charge was never the lowest, at any Fermi level in the gap, so it would be seen only out of equilibrium, as after light or irradiation."], "structure_in_HSE06": {"in_words": "One O lies 0.66 Å from a 6-fold site of O, with 1 O at 1.32 Å and 3 La at 2.55 to 2.60 Å.", "atoms_as_element_x_y_z_spin": ["O 0.53 0.34 0.20 0.43", "O -0.53 -0.34 -0.20 0.43", "La 2.10 1.21 -1.62 0.01", "La 0.00 2.42 1.64 0.00", "La 2.08 -1.20 1.61 0.00", "O 1.95 1.13 2.23 0.03", "O 0.00 2.20 -2.18 0.00", "O 1.90 -1.10 -2.17 0.00", "O -1.90 1.10 2.17 0.00", "O 0.00 -2.20 2.18 0.00", "La -2.08 1.20 -1.61 0.00", "La 0.00 -2.42 -1.63 0.00", "La -2.09 -1.21 1.62 0.01", "O 1.95 3.41 0.00 0.00", "O 3.91 0.01 0.00 0.00", "O -1.95 -1.13 -2.23 0.03"]}, "spin_on_all_atoms_by_element": {"HSE06": {"La": 0.01, "O": 0.99}, "DD-PBE0": {"La": 0.01, "O": 0.98}, "r²SCAN": {"La": 0.01, "O": 0.99}, "PBEsol": {"La": 0.03, "O": 0.97}}, "isotopes": {"¹⁷O": {"I": "5/2", "γ/2π_MHz/T": -5.774, "Q_barn": -0.0256, "natural_abundance_percent": 0.038, "tests_on_radicals": {"with s-like spin": {"all_electron_a_in_HSE06_MHz": -275, "VASP's_error_percent": {"HSE06": 3, "r²SCAN": 15, "PBEsol": 6}}, "with pure p spin": {"all_electron_a_in_HSE06_MHz": -58.8, "VASP's_error_percent": {"HSE06": 5, "r²SCAN": 69, "PBEsol": 19}}, "VASP's_error_in_b_in_HSE06_percent": 2}}, "¹³⁹La": {"I": "7/2", "γ/2π_MHz/T": 6.061, "Q_barn": 0.2, "natural_abundance_percent": 99.91, "tests_on_radicals": {"with pure d spin": "none", "with s-like spin": {"all_electron_a_in_HSE06_MHz": 2920, "VASP's_error_percent": {"HSE06": -8, "r²SCAN": -11, "PBEsol": -17}}, "VASP's_error_in_b_in_HSE06_percent": -2}}}, "about_the_shells": "No symmetry was imposed on the runs. The approximate point group has those of the crystal's operations that keep the nearby atoms within 0.07 Å (0.2 Å in a flexible network, if its bonds match), and the main spins and their couplings within 15%, in HSE06 or on a mesh if one was run. Spins and tensors are averaged over it, since the supercell and its k-point often have less symmetry than the defect. Where they split like nuclei by more than that, the group found is too low. A shell is the nuclei of one element that lie about as far from the defect's middle and whose principal values match within about 5% of the largest, by symmetry or by chance. Its values are their mean, and its place, neighbours and axis are those of one of them. Only the defect's own atoms, those with the most spin and the most strongly coupled are given, and none that lies nearly as close to the defect's image in the next cell. The values are for one frozen structure, whose spin can be gathered on fewer atoms than ESR finds. A real centre that hops or tunnels between like distortions shows their average, and one on another of the host's sites may differ.", "approximate_point_group": "Ci", "shells": [{"nucleus": "¹⁷O", "count": 2, "role": "the defect's own and the one with the most spin in HSE06", "place_Å": "0.53 0.34 0.20", "neighbours": "1 O at 1.32 Å and 3 La at 2.55 to 2.60 Å", "spin_on_each_atom": {"HSE06": 0.43, "DD-PBE0": 0.426, "r²SCAN": 0.371, "PBEsol": 0.329}, "spin_in_its_sphere_in_HSE06": {"s": 0.007, "p": 0.365}, "isotropic_a_MHz": {"HSE06": -38.1, "DD-PBE0": -35.3, "r²SCAN": -51.3, "PBEsol": -15.4}, "core's_part_of_a_in_HSE06_MHz": 63.7, "axial_b_MHz": {"HSE06": -77.6, "DD-PBE0": -76.7, "r²SCAN": -67.0, "PBEsol": -56.8}, "principal_values_in_HSE06_MHz": [-193, 41.1, 37.9], "axis_of_b_in_HSE06": "-0.17 -0.20 0.97", "quadrupole_coupling_eQVzz/h_MHz": {"HSE06": 14.8, "DD-PBE0": 14.7, "r²SCAN": 13.7, "PBEsol": 12.5}, "η_in_HSE06": 0.92}, {"nucleus": "¹³⁹La", "count": 2, "place_Å": "2.10 1.21 -1.62", "from_the_nearest_atom_with_the_most_spin_Å": 2.55, "neighbours": "7 O at 2.28 to 2.73 Å", "spin_on_each_atom": {"HSE06": 0.009, "DD-PBE0": 0.009, "r²SCAN": 0.009, "PBEsol": 0.011}, "spin_in_its_sphere_in_HSE06": {"s": 0.001, "p": 0.008, "d": -0.001, "f": 0.001}, "isotropic_a_MHz": {"HSE06": 17.1, "DD-PBE0": 16.4, "r²SCAN": 20.5, "PBEsol": 3.17}, "axial_b_MHz": {"HSE06": 20.7, "DD-PBE0": 21.0, "r²SCAN": 23.1, "PBEsol": 23.6}, "principal_values_in_HSE06_MHz": [58.4, -3.69, -3.54], "axis_of_b_in_HSE06": "0.69 0.39 -0.61"}, {"nucleus": "¹⁷O", "count": 2, "place_Å": "1.95 1.13 2.23", "from_the_nearest_atom_with_the_most_spin_Å": 2.6, "neighbours": "4 La at 2.38 to 2.41 Å and 1 O at 2.60 Å", "spin_on_each_atom": {"HSE06": 0.031, "DD-PBE0": 0.032, "r²SCAN": 0.047, "PBEsol": 0.053}, "spin_in_its_sphere_in_HSE06": {"s": 0.001, "p": 0.028}, "isotropic_a_MHz": {"HSE06": -4.54, "DD-PBE0": -4.39, "r²SCAN": -7.13, "PBEsol": -3.65}, "core's_part_of_a_in_HSE06_MHz": 4.51, "axial_b_MHz": {"HSE06": -5.52, "DD-PBE0": -5.73, "r²SCAN": -7.78, "PBEsol": -8.09}, "principal_values_in_HSE06_MHz": [-15.6, 1.04, 0.92], "axis_of_b_in_HSE06": "0.69 0.37 0.62", "quadrupole_coupling_eQVzz/h_MHz": {"HSE06": -0.38, "DD-PBE0": -0.41, "r²SCAN": -0.65, "PBEsol": -0.74}, "η_in_HSE06": 0.59}, {"nucleus": "¹³⁹La", "count": 2, "place_Å": "0.00 2.42 1.64", "from_the_nearest_atom_with_the_most_spin_Å": 2.58, "neighbours": "7 O at 2.29 to 2.73 Å", "spin_on_each_atom": {"HSE06": -0.001, "DD-PBE0": -0.001, "r²SCAN": -0.002, "PBEsol": -0.001}, "spin_in_its_sphere_in_HSE06": {"d": -0.002}, "isotropic_a_MHz": {"HSE06": -6.89, "DD-PBE0": -6.83, "r²SCAN": -7.93, "PBEsol": -7.38}, "axial_b_MHz": {"HSE06": 1.82, "DD-PBE0": 1.81, "r²SCAN": 1.6, "PBEsol": 1.4}, "principal_values_in_HSE06_MHz": [-8.93, -8.49, -3.25], "axis_of_b_in_HSE06": "0.38 0.90 0.22"}, {"nucleus": "¹³⁹La", "count": 2, "place_Å": "-2.08 1.20 -1.61", "from_the_nearest_atom_with_the_most_spin_Å": 2.6, "neighbours": "7 O at 2.29 to 2.73 Å", "spin_on_each_atom": {"HSE06": 0.0, "DD-PBE0": 0.0, "r²SCAN": -0.001, "PBEsol": 0.001}, "spin_in_its_sphere_in_HSE06": {"p": 0.001, "d": -0.002}, "isotropic_a_MHz": {"HSE06": -4.58, "DD-PBE0": -4.52, "r²SCAN": -4.17, "PBEsol": -5.01}, "axial_b_MHz": {"HSE06": 3.47, "DD-PBE0": 3.49, "r²SCAN": 3.59, "PBEsol": 3.75}, "principal_values_in_HSE06_MHz": [-8.21, -7.9, 2.37], "axis_of_b_in_HSE06": "0.90 -0.29 0.33"}, {"nucleus": "¹³⁹La", "count": 2, "place_Å": "1.99 1.14 4.62", "from_the_nearest_atom_with_the_most_spin_Å": 4.73, "neighbours": "7 O at 2.36 to 2.73 Å", "spin_on_each_atom": {"HSE06": 0.0, "DD-PBE0": 0.0, "r²SCAN": 0.0, "PBEsol": 0.001}, "isotropic_a_MHz": {"HSE06": 1.09, "DD-PBE0": 1.23, "r²SCAN": 1.92, "PBEsol": 0.73}, "axial_b_MHz": {"HSE06": 0.82, "DD-PBE0": 0.87, "r²SCAN": 1.72, "PBEsol": 2.27}, "principal_values_in_HSE06_MHz": [2.73, 0.29, 0.24], "axis_of_b_in_HSE06": "-0.08 0.07 0.99"}, {"nucleus": "¹³⁹La", "count": 2, "place_Å": "3.92 2.26 1.52", "from_the_nearest_atom_with_the_most_spin_Å": 4.11, "neighbours": "7 O at 2.37 to 2.75 Å", "spin_on_each_atom": {"HSE06": 0.0, "DD-PBE0": 0.0, "r²SCAN": 0.0, "PBEsol": 0.001}, "isotropic_a_MHz": {"HSE06": 1.13, "DD-PBE0": 1.23, "r²SCAN": 0.87, "PBEsol": -0.01}, "axial_b_MHz": {"HSE06": 0.47, "DD-PBE0": 0.49, "r²SCAN": 0.64, "PBEsol": 0.76}, "principal_values_in_HSE06_MHz": [2.06, 0.76, 0.56], "axis_of_b_in_HSE06": "0.81 0.45 -0.37"}], "agreement_between_methods": {"about": "Each is against HSE06. The overlap is 1 − Σ|s − s′|/Σ(|s| + |s′|) over all atoms, and is 1 where their spins are the same. The counts and the mean are over the shells above that have a principal value of 5 MHz or more in HSE06, and the mean is of the changes' sizes, in the principal value whose axis lies nearest to that of HSE06's largest. DD-PBE0 has nearly HSE06's share of exact exchange in this host, so their agreement is little test.", "DD-PBE0": {"overlap_of_the_atoms'_spins": 0.99, "shells_with_the_same_sign_of_a": "5 of 5", "same_strongest_shell": true, "mean_change_in_the_largest_principal_value_percent": 1}, "r²SCAN": {"overlap_of_the_atoms'_spins": 0.88, "shells_with_the_same_sign_of_a": "5 of 5", "same_strongest_shell": true, "mean_change_in_the_largest_principal_value_percent": 15}, "PBEsol": {"overlap_of_the_atoms'_spins": 0.8, "shells_with_the_same_sign_of_a": "5 of 5", "same_strongest_shell": true, "mean_change_in_the_largest_principal_value_percent": 17}}, "host_crystal": {"space_group": "P-3m1", "primitive_cell_Å": ["3.9352 0.0000 0.0000", "-1.9676 3.4080 0.0000", "0.0000 0.0000 6.1270"], "supercell_matrix": [[2, 4, 0], [2, -2, 0], [-1, -2, -2]], "nearest_image_Å": 13.6}, "run_times": ["a rough start in PBEsol or PBEsol+U, an HSE06 relaxation, and the couplings in HSE06 and then in the three other methods, in VASP (121 atoms): 21,625 s on 16 vCPUs (AMD EPYC)."]}